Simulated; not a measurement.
{"material": "monolayer GaS on NbS₂", "family": "contacts to monolayer semiconductors", "design": {"channel": "GaS", "contact": "NbS2", "face": null}, "system": "monolayer GaS on NbS₂", "channel": "GaS", "contact": "NbS₂", "contact_structure": "2H", "contact_face": "(0001)", "method": "One unstrained sheet on a slab of the contact, relaxed in r²SCAN+rVV10 by our DFT code, with 0.1 eV of Gaussian smearing, from a structure that the learned potential PET-MAD had chosen and relaxed. The free sheet's HSE06 band edges, with spin–orbit shifts from r²SCAN in VASP, are placed by the electrostatic potential at the sheet's innermost atoms. The values are the cells' weighted mean.", "check_against_measurements": {"summary": "Against published spectra of 18 monolayers on clean conductors (such as those of Bruix et al.), hole barriers were 0.20 eV off (root mean square, and 0.64 at worst), and the change from one channel to another 0.13 eV off, while three monolayer transistors' electron barriers (Xing et al. and Liu et al.) were 0.16 to 0.63 eV under the calculated ones. The change from one contact to another is much less sure: in those spectra it was 0.23 eV off, no better than predicting no change (0.20), and in devices, mostly of thicker flakes that were calculated as one sheet, it was 0.34 eV off against 0.42, a gain that rests on one laboratory's series, with only 5 of 14 large calculated changes measured at half their size or more. One more measured contact gave no result, as its relaxation didn't settle. A later comparison, with one spectrum each of MoSSe, WSSe, PtTe₂, phosphorene, arsenene and PbI₂ (such as that of Sakano et al.), was worse: their hole barriers were 0.38 eV off (0.73 for phosphorene), and a change of channel 0.41 eV, against 0.73 for predicting none. Beyond those, only the dichalcogenides of Mo and W, PtSe₂, InSe and GaSe were compared. The other properties, the metallic compounds and most of the other contacts weren't.", "properties": {"electron barrier": {"bar": "missed, with an error of 0.23 eV in a change of contact in spectra, against 0.20 for predicting no change, though it met the bar in devices and, over all the spectra, for a change of channel", "least_change_taken_as_resolved": "0.45 eV"}, "hole barrier": {"bar": "missed, with an error of 0.23 eV in a change of contact in spectra, against 0.20 for predicting no change, though it met the bar in devices and, over all the spectra, for a change of channel", "least_change_taken_as_resolved": "0.45 eV"}}, "failed": {"a barrier's change between two contacts, against spectra": "an error in a change of 0.23 eV, against a bar of 0.40 and 0.20 for predicting no change, though it beat that against devices"}}, "limits": "This is an ideal, clean and static contact to an undoped sheet, unlike a metal that is evaporated straight onto one. The free sheet's edges are moved rigidly, which leaves out the contact's screening of the gap and the mixing of their states. Barriers read from transistors can be far lower. Only pure Fe, Co and Ni have spin, and no charge density wave is looked for, though a contact's free top layer can relax into one. The sheet can shift one thin slab's work function by up to about 0.3 eV.", "definitions": "The electron barrier is the sheet's conduction edge less the Fermi level, and the hole barrier the Fermi level less its valence edge. The spacing is between the two facing planes of atoms. The work of separation parts the two without letting either relax.", "free_sheet": {"structure": "GaSe type", "lattice_A": [3.576, 3.576], "ionisation_energy_eV": 6.808, "electron_affinity_eV": 3.534}, "values": {"electron_barrier_eV": 2.417, "hole_barrier_eV": 0.858, "work_function_of_slab_underside_eV": 6.263, "vacuum_level_change_on_adding_sheet_eV": -0.317, "rigid_work_of_separation_J_per_m2": 0.255, "spacing_between_outer_planes_A": 3.325}, "cells": [{"contact_thickness": "2 layers", "contact_strains": [0.0412, -0.0361], "area_A2": 155.04, "weight": 1, "values": {"electron_barrier_eV": 2.417, "hole_barrier_eV": 0.858, "work_function_of_slab_underside_eV": 6.263, "vacuum_level_change_on_adding_sheet_eV": -0.317, "rigid_work_of_separation_J_per_m2": 0.255, "spacing_between_outer_planes_A": 3.325}, "largest_force_eV_per_A": 0.018, "structure_from_learned_potential": {"cell_A": [[-10.728, -6.194, 0.0], [3.576, -12.387, 0.0], [0.0, 0.0, 31.236]], "symbols": ["Ga", "Ga", "S", "S", "Ga", "Ga", "S", "S", "Ga", "Ga", "S", "S", "Ga", "Ga", "S", "S", "Ga", "Ga", "S", "S", "Ga", "Ga", "S", "S", "Ga", "Ga", "S", "S", "Ga", "Ga", "S", "S", "Ga", "Ga", "S", "S", "Ga", "Ga", "S", "S", "Ga", "Ga", "S", "S", "Ga", "Ga", "S", "S", "Ga", "Ga", "S", "S", "Ga", "Ga", "S", "S", "S", "S", "S", "S", "S", "S", "S", "S", "S", "S", "S", "S", "S", "S", "S", "S", "Nb", "Nb", "Nb", "Nb", "Nb", "Nb", "Nb", "Nb", "Nb", "Nb", "Nb", "Nb", "Nb", "Nb", "Nb", "Nb", "S", "S", "S", "S", "S", "S", "S", "S", "S", "S", "S", "S", "S", "S", "S", "S", "S", "S", "S", "S", "S", "S", "S", "S", "S", "S", "S", "S", "S", "S", "S", "S", "Nb", "Nb", "Nb", "Nb", "Nb", "Nb", "Nb", "Nb", "Nb", "Nb", "Nb", "Nb", "Nb", "Nb", "Nb", "Nb", "S", "S", "S", "S", "S", "S", "S", "S", "S", "S", "S", "S", "S", "S", "S", "S"], "positions_A": [[-12.508, -22.166, 23.148], [-12.503, -22.165, 20.699], [-12.509, -20.098, 24.231], [-12.5, -20.092, 19.646], [-14.3, -19.068, 23.15], [-14.3, -19.068, 20.701], [-14.302, -16.996, 24.223], [-14.313, -17.003, 19.636], [-16.091, -15.964, 23.139], [-16.101, -15.964, 20.69], [-16.084, -13.9, 24.226], [-16.095, -13.903, 19.612], [-10.718, -19.062, 23.153], [-10.715, -19.052, 20.706], [-10.725, -16.993, 24.229], [-10.731, -16.988, 19.633], [-12.513, -15.962, 23.142], [-12.521, -15.958, 20.692], [-12.51, -13.895, 24.219], [-12.524, -13.9, 19.607], [-14.3, -12.87, 23.135], [-14.305, -12.868, 20.682], [-14.291, -10.807, 24.224], [-14.293, -10.798, 19.617], [-7.141, -19.063, 23.145], [-7.138, -19.056, 20.695], [-7.149, -16.999, 24.236], [-7.144, -16.994, 19.621], [-8.933, -15.968, 23.143], [-8.932, -15.962, 20.693], [-8.94, -13.898, 24.219], [-8.938, -13.906, 19.609], [-10.723, -12.869, 23.124], [-10.729, -12.866, 20.669], [-10.72, -10.806, 24.216], [-10.724, -10.799, 19.603], [-12.505, -9.772, 23.136], [-12.506, -9.766, 20.684], [-12.506, -7.71, 24.228], [-12.505, -7.69, 19.63], [-5.358, -15.976, 23.15], [-5.354, -15.977, 20.7], [-5.364, -13.905, 24.227], [-5.354, -13.916, 19.633], [-7.149, -12.874, 23.136], [-7.152, -12.876, 20.686], [-7.15, -10.806, 24.218], [-7.154, -10.814, 19.618], [-8.934, -9.771, 23.132], [-8.94, -9.77, 20.68], [-8.932, -7.711, 24.228], [-8.934, -7.702, 19.614], [-7.146, -6.679, 23.142], [-7.146, -6.678, 20.691], [-7.144, -4.616, 24.234], [-7.138, -4.612, 19.626], [-7.268, -6.923, 16.309], [-4.828, -4.6, 16.286], [-2.376, -2.299, 16.281], [0.093, 0.028, 16.302], [-6.352, -10.016, 16.299], [-3.903, -7.708, 16.298], [-1.468, -5.39, 16.314], [0.995, -3.063, 16.32], [-5.473, -13.104, 16.278], [-3.0, -10.807, 16.258], [-0.556, -8.498, 16.302], [1.9, -6.154, 16.322], [-4.6, -16.205, 16.287], [-2.144, -13.893, 16.247], [0.326, -11.601, 16.268], [2.785, -9.257, 16.306], [-5.828, -8.198, 14.744], [-3.376, -5.884, 14.743], [-0.916, -3.57, 14.752], [-9.185, -7.436, 14.758], [-4.933, -11.291, 14.717], [-2.469, -8.976, 14.724], [-0.017, -6.661, 14.763], [-8.286, -10.525, 14.764], [-4.055, -14.396, 14.708], [-1.58, -12.079, 14.688], [0.88, -9.761, 14.736], [-7.398, -13.622, 14.752], [-6.736, -5.108, 14.736], [-4.276, -2.792, 14.708], [1.769, -12.865, 14.722], [-6.508, -16.726, 14.745], [-7.274, -6.933, 13.197], [-4.817, -4.62, 13.18], [-2.343, -2.301, 13.177], [0.118, 0.03, 13.191], [-6.383, -10.015, 13.192], [-3.915, -7.7, 13.188], [-1.45, -5.39, 13.204], [1.006, -3.065, 13.209], [-5.494, -13.114, 13.175], [-3.02, -10.788, 13.159], [-0.547, -8.472, 13.192], [1.896, -6.15, 13.211], [-4.598, -16.227, 13.179], [-2.135, -13.903, 13.15], [0.349, -11.574, 13.165], [2.796, -9.249, 13.194], [-5.438, -6.452, 10.11], [-2.98, -4.129, 10.11], [-0.522, -1.806, 10.11], [-8.791, -5.678, 10.11], [-4.544, -9.549, 10.11], [-2.086, -7.226, 10.11], [0.372, -4.903, 10.11], [-7.897, -8.774, 10.11], [-3.65, -12.645, 10.11], [-1.192, -10.323, 10.11], [1.266, -8.0, 10.11], [-7.003, -11.871, 10.11], [-2.756, -15.742, 10.11], [-0.298, -13.42, 10.11], [2.16, -11.097, 10.11], [-6.109, -14.968, 10.11], [-5.96, -8.258, 8.559], [-3.501, -5.936, 8.559], [-1.043, -3.613, 8.559], [-9.312, -7.484, 8.559], [-5.066, -11.355, 8.559], [-2.607, -9.032, 8.559], [-0.149, -6.71, 8.559], [-8.418, -10.581, 8.559], [-4.172, -14.452, 8.559], [-1.714, -12.129, 8.559], [0.745, -9.807, 8.559], [-7.524, -13.678, 8.559], [-6.854, -5.161, 8.559], [-4.395, -2.839, 8.559], [1.639, -12.904, 8.559], [-6.63, -16.775, 8.559], [-5.438, -6.452, 7.0], [-2.98, -4.129, 7.0], [-0.522, -1.806, 7.0], [-8.791, -5.678, 7.0], [-4.544, -9.549, 7.0], [-2.086, -7.226, 7.0], [0.372, -4.903, 7.0], [-7.897, -8.774, 7.0], [-3.65, -12.645, 7.0], [-1.192, -10.323, 7.0], [1.266, -8.0, 7.0], [-7.003, -11.871, 7.0], [-2.756, -15.742, 7.0], [-0.298, -13.42, 7.0], [2.16, -11.097, 7.0], [-6.109, -14.968, 7.0]]}, "structure_after_dft": {"cell_A": [[-10.728, -6.194, 0.0], [3.576, -12.387, 0.0], [0.0, 0.0, 31.236]], "symbols": ["Ga", "Ga", "S", "S", "Ga", "Ga", "S", "S", "Ga", "Ga", "S", "S", "Ga", "Ga", "S", "S", "Ga", "Ga", "S", "S", "Ga", "Ga", "S", "S", "Ga", "Ga", "S", "S", "Ga", "Ga", "S", "S", "Ga", "Ga", "S", "S", "Ga", "Ga", "S", "S", "Ga", "Ga", "S", "S", "Ga", "Ga", "S", "S", "Ga", "Ga", "S", "S", "Ga", "Ga", "S", "S", "S", "S", "S", "S", "S", "S", "S", "S", "S", "S", "S", "S", "S", "S", "S", "S", "Nb", "Nb", "Nb", "Nb", "Nb", "Nb", "Nb", "Nb", "Nb", "Nb", "Nb", "Nb", "Nb", "Nb", "Nb", "Nb", "S", "S", "S", "S", "S", "S", "S", "S", "S", "S", "S", "S", "S", "S", "S", "S", "S", "S", "S", "S", "S", "S", "S", "S", "S", "S", "S", "S", "S", "S", "S", "S", "Nb", "Nb", "Nb", "Nb", "Nb", "Nb", "Nb", "Nb", "Nb", "Nb", "Nb", "Nb", "Nb", "Nb", "Nb", "Nb", "S", "S", "S", "S", "S", "S", "S", "S", "S", "S", "S", "S", "S", "S", "S", "S"], "positions_A": [[-12.508, -22.165, 23.084], [-12.503, -22.169, 20.647], [-12.508, -20.1, 24.16], [-12.503, -20.094, 19.6], [-14.301, -19.067, 23.095], [-14.301, -19.07, 20.662], [-14.304, -16.996, 24.156], [-14.31, -17.005, 19.594], [-16.094, -15.965, 23.08], [-16.102, -15.967, 20.644], [-16.086, -13.901, 24.152], [-16.095, -13.907, 19.56], [-10.719, -19.06, 23.092], [-10.715, -19.055, 20.659], [-10.725, -16.993, 24.158], [-10.73, -16.991, 19.586], [-12.515, -15.962, 23.085], [-12.52, -15.958, 20.65], [-12.512, -13.895, 24.15], [-12.522, -13.903, 19.556], [-14.301, -12.869, 23.07], [-14.305, -12.871, 20.63], [-14.292, -10.808, 24.15], [-14.292, -10.802, 19.562], [-7.141, -19.062, 23.081], [-7.137, -19.058, 20.643], [-7.148, -17.0, 24.16], [-7.143, -16.996, 19.568], [-8.934, -15.966, 23.082], [-8.931, -15.965, 20.644], [-8.942, -13.901, 24.151], [-8.938, -13.91, 19.559], [-10.726, -12.869, 23.066], [-10.728, -12.871, 20.625], [-10.722, -10.807, 24.144], [-10.722, -10.804, 19.551], [-12.508, -9.772, 23.072], [-12.505, -9.77, 20.633], [-12.505, -7.711, 24.154], [-12.505, -7.694, 19.578], [-5.356, -15.974, 23.086], [-5.351, -15.98, 20.649], [-5.364, -13.907, 24.158], [-5.354, -13.916, 19.588], [-7.151, -12.875, 23.08], [-7.154, -12.881, 20.642], [-7.153, -10.808, 24.149], [-7.153, -10.818, 19.57], [-8.937, -9.772, 23.07], [-8.94, -9.772, 20.63], [-8.932, -7.712, 24.154], [-8.935, -7.706, 19.557], [-7.146, -6.678, 23.077], [-7.148, -6.68, 20.638], [-7.143, -4.617, 24.159], [-7.137, -4.616, 19.568], [-7.274, -6.911, 16.261], [-4.838, -4.591, 16.245], [-2.382, -2.284, 16.237], [0.09, 0.044, 16.255], [-6.356, -10.002, 16.246], [-3.909, -7.696, 16.254], [-1.47, -5.376, 16.269], [0.995, -3.045, 16.267], [-5.479, -13.09, 16.228], [-3.009, -10.792, 16.214], [-0.556, -8.481, 16.257], [1.901, -6.134, 16.269], [-4.608, -16.193, 16.243], [-2.151, -13.88, 16.206], [0.32, -11.582, 16.224], [2.784, -9.24, 16.257], [-5.83, -8.171, 14.698], [-3.376, -5.861, 14.708], [-0.912, -3.544, 14.713], [-9.189, -7.41, 14.706], [-4.931, -11.274, 14.673], [-2.466, -8.954, 14.686], [-0.01, -6.642, 14.722], [-8.282, -10.503, 14.713], [-4.058, -14.383, 14.669], [-1.581, -12.062, 14.653], [0.884, -9.744, 14.692], [-7.396, -13.61, 14.703], [-6.745, -5.087, 14.694], [-4.28, -2.772, 14.676], [1.769, -12.844, 14.682], [-6.512, -16.712, 14.695], [-7.283, -6.919, 13.152], [-4.826, -4.608, 13.145], [-2.356, -2.288, 13.141], [0.103, 0.044, 13.144], [-6.387, -10.0, 13.148], [-3.92, -7.686, 13.151], [-1.461, -5.375, 13.169], [0.993, -3.049, 13.164], [-5.501, -13.1, 13.132], [-3.024, -10.775, 13.121], [-0.555, -8.458, 13.153], [1.887, -6.134, 13.166], [-4.608, -16.212, 13.136], [-2.144, -13.89, 13.114], [0.338, -11.563, 13.126], [2.786, -9.235, 13.147], [-5.438, -6.452, 10.215], [-2.98, -4.129, 10.215], [-0.522, -1.806, 10.215], [-8.791, -5.678, 10.215], [-4.544, -9.549, 10.215], [-2.086, -7.226, 10.215], [0.372, -4.903, 10.215], [-7.897, -8.774, 10.215], [-3.65, -12.645, 10.215], [-1.192, -10.323, 10.215], [1.266, -8.0, 10.215], [-7.003, -11.871, 10.215], [-2.756, -15.742, 10.215], [-0.298, -13.42, 10.215], [2.16, -11.097, 10.215], [-6.109, -14.968, 10.215], [-5.96, -8.258, 8.669], [-3.501, -5.936, 8.669], [-1.043, -3.613, 8.669], [-9.312, -7.484, 8.669], [-5.066, -11.355, 8.669], [-2.607, -9.032, 8.669], [-0.149, -6.71, 8.669], [-8.418, -10.581, 8.669], [-4.172, -14.452, 8.669], [-1.714, -12.129, 8.669], [0.745, -9.807, 8.669], [-7.524, -13.678, 8.669], [-6.854, -5.161, 8.669], [-4.395, -2.839, 8.669], [1.639, -12.904, 8.669], [-6.63, -16.775, 8.669], [-5.438, -6.452, 7.11], [-2.98, -4.129, 7.11], [-0.522, -1.806, 7.11], [-8.791, -5.678, 7.11], [-4.544, -9.549, 7.11], [-2.086, -7.226, 7.11], [0.372, -4.903, 7.11], [-7.897, -8.774, 7.11], [-3.65, -12.645, 7.11], [-1.192, -10.323, 7.11], [1.266, -8.0, 7.11], [-7.003, -11.871, 7.11], [-2.756, -15.742, 7.11], [-0.298, -13.42, 7.11], [2.16, -11.097, 7.11], [-6.109, -14.968, 7.11]]}}], "run_times": ["starting structure from the learned potential PET-MAD (152 atoms): 77 s on 16 vCPUs (AMD EPYC).", "r²SCAN+rVV10 relaxation in our DFT code (152 atoms): 570 s on 60 vCPUs (AMD EPYC).", "r²SCAN+rVV10 single point in our DFT code (152 atoms): 157 s on 60 vCPUs (AMD EPYC).", "r²SCAN+rVV10 single points on the whole and its two parts in our DFT code (152 atoms): 156 s on 60 vCPUs (AMD EPYC)."]}